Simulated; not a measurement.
{"formula": "K3Co(CN)6", "space_group": "P2_1/c", "property": "lattice thermal conductivity", "of": {"temperature_K": 300}, "method": {"name": "the phonons' Boltzmann equation by relaxation times, with three-phonon and isotope scattering, and wave-like tunnelling between branches, on forces from r²SCAN", "program": "The DFT code and phono3py 4.13, with our own scripts for the force constants", "known_error": "In our tests near 300 K, some in PBEsol, crystals that were too anharmonic for this method or had imaginary modes came out at 0.3 to 4 times the measured value."}, "notes": ["The crystal is taken as perfectly ordered, and any mixing of its elements on one kind of site, as in a solid solution, would usually lower the conductivity, and greatly if their masses differ widely.", "An element's sites are numbered in the order in which the structure lists them.", "Wavevectors q are in the reciprocal axes of the conventional cell.", "The remaining notes are on the crystal's structure and ground state.", "The gap in r²SCAN is typically 20 to 30% too narrow, by our tests.", "r²SCAN puts the magnetic metals Cr, Fe and Co too low in energy beside many of their compounds, so this crystal's energy above the hull may be too high."], "caution": "Some of these results are doubtful; see the notes after them.", "structure": {"cell": {"a": 7.006, "b": 10.321, "c": 8.328, "beta": 107.45}, "sites": [["K", "2a", 0, 0, 0], ["K", "4e", 0.4988, 0.2292, 0.875], ["Co", "2c", 0, 0, 0.5], ["C", "4e", 0.1196, 0.1637, 0.5272], ["C", "4e", 0.1812, 0.5554, 0.8876], ["C", "4e", 0.1825, 0.5507, 0.2053], ["N", "4e", 0.1999, 0.2362, 0.0471], ["N", "4e", 0.2922, 0.5896, 0.8166], ["N", "4e", 0.2947, 0.5807, 0.3337]], "relaxed_in": "r²SCAN", "starting_structure": "a calculated one from the Materials Project"}, "values": {"conductivity_W_per_m_K": null}, "ground_state": {"method": "r²SCAN", "program": "dft", "energy_above_hull_meV_per_atom": 49, "magnetic_order": "none"}, "notes_on_the_results": {"notes": ["The conductivity isn't settled, since the fitted force constants give imaginary phonons, among them one of 8i cm⁻¹ at q = (1/2, 0, 0) (in the Brillouin zone of P2_1/c), moving the atoms mostly along b, with 46% of its kinetic energy on K (34% on K2 and 11% on K1), 26% on N (11% on N2 and 11% on N3), 17% on C and 12% on Co, which may be the fit's error or a real instability.", "With the imaginary modes simply left out, phono3py gives 0.69 W/(m K) at 300 K, as a mean over directions, with principal values from 0.59 to 0.83. That is by relaxation times and tunnelling, and without four-phonon scattering. It may be far off, and counts as no value. In our test in DFT, five real crystals with modes of up to 110i cm⁻¹ came out at 0.3 to 1.9 times their measured conductivities.", "Its harmonic spectrum, by frozen waves, leaves it unsettled whether any mode is imaginary. The lowest came out at 5i cm⁻¹ at q = (1/2, 0, 0)."]}, "run_times": {"this_property": ["Drawing of randomly displaced supercells: 3 s on 4 vCPUs (Intel Xeon).", "r²SCAN single point, 72 runs: from 7 s (128 atoms, 1 k-point) to 32 s (160 atoms, 4 k-points) on 16 vCPUs (AMD EPYC), summing to 18 min.", "r²SCAN single point, 2 runs (96 atoms, 1 k-point): 14 to 16 s each on 4 vCPUs (AMD EPYC).", "r²SCAN DFPT permittivity and Born charges with their ground state (32 atoms, 20 k-points, further k-points of its own for the field's response): 24 s on 16 vCPUs (AMD EPYC).", "phono3py, harmonic phonons, after a fit of force constants to given forces (32 atoms, 175 q-points): 7.5 min on 16 vCPUs (AMD EPYC).", "phono3py, phonon Boltzmann transport by relaxation times with three-phonon scattering, after a fit of force constants to given forces (32 atoms, 175 q-points): 10 min on 16 vCPUs (AMD EPYC).", "Together these used 9.7 vCPU-hours."]}}